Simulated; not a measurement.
{"formula": "KGaSnSe4", "space_group": "I222", "property": "relaxed structure and ground state", "method": {"name": "revPBE+D3", "program": "dft", "in_general": "The crystal is relaxed with density functional theory in a plane-wave PAW code, using revPBE+D3, with spin. That is revPBE, a GGA functional, with the D3(BJ) correction for dispersion forces. DFT starts from a learned potential's guess (PET-MAD or PET-OMat) where that lies near the starting structure, and from the starting structure too where the guess goes far. A few collinear magnetic orders are tried wherever a moment survives, and the relaxation keeps the starting symmetry unless such an order lowers it. All this is at 0 K, for perfectly ordered crystals, without zero-point energy, spin–orbit coupling or a Hubbard U.", "caveats": ["The real crystal is tetragonal, of the TlSe type, with Ga and Sn mixed on one site and half its K sites empty. This is an ordered model of it, in I222."]}, "structure": {"cell": {"a": 6.414, "b": 8.022, "c": 8.027}, "sites": [["K", "2a", 0, 0, 0], ["Ga", "2c", 0, 0, 0.5], ["Sn", "2d", 0, 0.5, 0], ["Se", "8k", 0.2366, 0.1725, 0.666]], "relaxed_in": "revPBE+D3", "starting_structure": "a guess, made by ordering the partly filled sites of an entry of the Crystallography Open Database", "before_relaxation": {"space_group": "I222", "cell": {"a": 6.403, "b": 8.186, "c": 8.186}, "sites": [["K", "2a", 0, 0, 0], ["Ga", "2c", 0, 0, 0.5], ["Sn", "2d", 0, 0.5, 0], ["Se", "8k", 0.235, 0.1625, 0.6625]]}}, "values": {"volume_Å3_per_atom": 29.5, "density_g_per_cm3": 4.37, "formation_energy_eV_per_atom": -0.666, "band_gap_eV": 1.55, "least_direct_gap_eV": 1.55, "magnetic_order": "none"}, "notes_on_the_results": {"notes": ["Relaxed KGaSnSe₄: space group I222, 7 atoms in the primitive cell, 29.50 Å³ per atom, 4.37 g/cm³", "Neighbours: K has 8 Se (4 at 3.38 and 4 at 3.40 Å). Ga has 4 Se at 2.45 Å [GaSe₄ tetrahedron, angles 103 to 114°]. Sn has 4 Se at 2.56 Å [SnSe₄ tetrahedron, angles 97 to 117°]. Se has 1 Ga at 2.45 Å, 1 Sn at 2.56 Å (Ga–Se–Sn 80°) and 2 K at 3.38 and 3.40 Å. The shortest Ga–Sn distance is 3.21 Å.", "Formation energy: −0.666 eV per atom, from bcc K (space group Im-3m), α-Ga (space group Cmce), white Sn (space group I4_1/amd; revPBE+D3 puts this form 96 meV per atom lower than grey Sn) and trigonal Se (space group P3_121).", "Magnetism: no moments survive from a start with parallel spins.", "Band gap (revPBE+D3): 1.55 eV, direct, at the zone-boundary point k = (0, 0, 1). Here k is in the reciprocal axes of the conventional cell."]}, "run_times": {"this_calculation": ["The learned potential PET-MAD, first guess at the structure, which DFT may not use (7 atoms): 12 s on 4 vCPUs (AMD EPYC).", "revPBE+D3 single point, 2 runs (7 atoms): 10 s (45 k-points, spin-polarised) and 10 s (192 k-points) on 4 vCPUs (AMD EPYC).", "revPBE+D3 relaxation (7 atoms, 45 k-points, 6 steps): 13 s on 4 vCPUs (AMD EPYC).", "revPBE+D3 single point with band energies, 2 runs (7 atoms, 45 k-points): 8 s (bands at 24 k-points) and 11 s (bands at 51 k-points) on 4 vCPUs (AMD EPYC).", "s-dftd3, D3 dispersion energies at several volumes (7 atoms): 1 s on 4 vCPUs (AMD EPYC).", "Together these used 4.3 vCPU-minutes."]}}